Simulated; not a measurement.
{"formula": "Ho(OH)3", "space_group": "P6_3/m", "property": "Raman spectrum", "method": {"name": "harmonic modes at Γ, from force constants, Born charges and Raman tensors by perturbation theory in r²SCAN, with Placzek's formula for a powder's areas at 532 nm and 300 K, off resonance", "program": "Our DFT code, with our own scripts for the modes, their symmetries and their areas", "known_error": "In our tests on 40 insulators, half of 110 measured Raman lines were met within 1.4%, and nine in ten within 7%; the line of largest area was the one that is measured strongest in 8 of 10 crystals (whose spectra we took from memory), and no efficiency was set against a measured one."}, "notes": ["Strongest means of largest area. Widths aren't calculated, and a narrow line may stand taller.", "Only a few kinds of bond are examined in naming a mode's motion, so it may also stretch others.", "Our tests of these vibrations against measurement had no crystal with a partly filled 4f shell in the core.", "The remaining notes are on the crystal's structure and ground state.", "Ho is calculated as trivalent, with its 4f electrons held in the core, so their moment and levels are left out. Its PAW file is pslibrary's, regenerated with an added f projector that was set by agreement with VASP.", "The gap in r²SCAN is usually too narrow, but the 4f levels that are left out, above all Pr's and Tb's, can really lie inside a wide gap, and make the real one narrower still."], "caution": "Some of these results are doubtful; see the notes after them.", "structure": {"cell": {"a": 6.231, "c": 3.501}, "sites": [["Ho", "2c", "1/3", "2/3", 0.25], ["O", "6h", 0.396, 0.0842, 0.25], ["H", "6h", 0.2764, 0.1389, 0.25]], "relaxed_in": "r²SCAN", "starting_structure": "a measured one from the Crystallography Open Database"}, "values": {"lines_allowed_by_symmetry": 11, "strongest_line_cm-1": 3786, "strongest_line_percent_of_area": 45, "strongest_line_efficiency_1e-9_per_cm_per_sr": 160, "total_efficiency_1e-9_per_cm_per_sr": 370, "lines": [{"frequency_cm-1": 135, "symmetry": "E2g", "area_percent_of_strongest": 4, "kinetic_energy_and_motion": "Ho 95%"}, {"frequency_cm-1": 246, "symmetry": "E1g", "area_percent_of_strongest": 4, "kinetic_energy_and_motion": "O 90%; shifts OH groups"}, {"frequency_cm-1": 298, "symmetry": "E2g", "area_percent_of_strongest": "<1", "kinetic_energy_and_motion": "O 91%; shifts OH groups"}, {"frequency_cm-1": 327, "symmetry": "Ag", "area_percent_of_strongest": 9, "kinetic_energy_and_motion": "O 95%; shifts OH groups"}, {"frequency_cm-1": 408, "symmetry": "E2g", "area_percent_of_strongest": 8, "kinetic_energy_and_motion": "O 87%; shifts OH groups"}, {"frequency_cm-1": 426, "symmetry": "Ag", "area_percent_of_strongest": 10, "kinetic_energy_and_motion": "O 96%; shifts OH groups"}, {"frequency_cm-1": 482, "symmetry": "E1g", "area_percent_of_strongest": 59, "kinetic_energy_and_motion": "H 90%; turns OH groups"}, {"frequency_cm-1": 751, "symmetry": "Ag", "area_percent_of_strongest": 11, "kinetic_energy_and_motion": "H 96%; turns OH groups"}, {"frequency_cm-1": 755, "symmetry": "E2g", "area_percent_of_strongest": "<1", "kinetic_energy_and_motion": "H 86%; turns OH groups"}, {"frequency_cm-1": 3786, "symmetry": "Ag", "area_percent_of_strongest": 100, "kinetic_energy_and_motion": "H 94%; stretches O–H"}, {"frequency_cm-1": 3797, "symmetry": "E2g", "area_percent_of_strongest": 15, "kinetic_energy_and_motion": "H 94%; stretches O–H"}], "optical_modes_by_where_symmetry_allows_them": {"Raman": "4Ag + 2E1g + 5E2g", "infrared": "2Au + 4E1u", "neither Raman nor infrared": "3Bg + 4Bu + 2E2u"}, "mean_electronic_permittivity": 3.15}, "ground_state": {"method": "r²SCAN", "program": "our DFT code", "energy_above_hull_meV_per_atom": 0, "magnetic_order_without_4f_moments": "none"}, "notes_on_the_results": {"notes": ["In the vibration at 3786 cm⁻¹, with the largest move of an atom taken as 0.1 Å, the first-order changes of length include +0.11 Å for O–H (0.96 Å long).", "The polar mode at 151 cm⁻¹ is so soft that a small error in the forces would move it far.", "A separate calculation of its harmonic spectrum, by frozen waves, found no imaginary mode at its own wavevectors.", "The remaining notes are on the crystal's structure and ground state.", "Learned potentials relaxed some other structures of this formula and put them higher, and DFT didn't calculate them, so one may still be lower."]}, "run_times": {"this_property": ["Our DFT code, r²SCAN DFPT Γ-point phonons, permittivity and Born charges with their ground state (14 atoms, 112 k-points): 73 s on 16 vCPUs (AMD EPYC).", "Our DFT code, r²SCAN DFPT Raman tensors and χ⁽²⁾ with their ground state (14 atoms, 45 k-points, 288-point k-mesh for the field's response in a reduced basis): 5.9 min on 16 vCPUs (Intel Xeon).", "Together these used 1.9 vCPU-hours."]}}